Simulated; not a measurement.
{"formula": "C16H16O2S", "space_group": "P-1", "property": "effective masses", "method": {"name": "r²SCAN+rVV10 without spin–orbit coupling or phonons, as the bare bands' conductivity masses, averaged over each edge's carriers at 300 K", "program": "The DFT code and BoltzTraP2 26.3.1"}, "notes": ["A carrier's mass is the harmonic mean over directions.", "The distance to the next band is the least at one k-point, among the states within 0.1 eV of the edge.", "A density-of-states mass gives the effective density of states at 300 K, and can lie under the conductivity mass where a band isn't parabolic.", "Values are capped at 50 mₑ. A heavier mass is only rough, and the interpolation's noise can make it far too light.", "Coordinates of k are in the reciprocal axes of the conventional cell.", "The remaining notes are on the crystal's structure and ground state.", "In a crystal of molecules, the gap in r²SCAN+rVV10 was typically 35 to 45% narrower than by G₀W₀ in our tests."], "values": {"electron_mass_mₑ": 5.0, "electron_masses_by_direction_mₑ": {"at 7° from [1−10]": 2.2, "at 3° from [110]": 8.8, "normal to the ab plane": 38}, "electron_density_of_states_mass_mₑ": 4.8, "effective_density_of_conduction_states_at_300_K_per_cm3": 2.7e+20, "conduction_bottom_at": "zone-boundary point k = (0.5, 0, 0.5)", "distance_to_the_next_conduction_band_eV": 0.29, "hole_mass_mₑ": 19, "hole_masses_by_direction_mₑ": {"at 11° from [10−1]": 11, "at 20° from a": 20, "at 8° from the normal to the ac plane": "over 50"}, "hole_density_of_states_mass_mₑ": 12, "effective_density_of_valence_states_at_300_K_per_cm3": 1.1e+21, "valence_top_at": "near k = (0.13, 0.34, 0.4)", "distance_to_the_next_valence_band_eV": 0.01}, "structure": {"cell": {"a": 7.464, "b": 8.013, "c": 11.378, "alpha": 85.6, "beta": 83.23, "gamma": 71.89}, "sites": [["C", "2i", 0.0401, 0.4417, 0.2149], ["C", "2i", 0.0661, 0.709, 0.0517], ["C", "2i", 0.1128, 0.3067, 0.9075], ["C", "2i", 0.1275, 0.4417, 0.8225], ["C", "2i", 0.2151, 0.4595, 0.1726], ["C", "2i", 0.2299, 0.5946, 0.0912], ["C", "2i", 0.2395, 0.9971, 0.3492], ["C", "2i", 0.237, 0.7051, 0.4436], ["C", "2i", 0.2516, 0.8723, 0.455], ["C", "2i", 0.246, 0.4025, 0.5194], ["C", "2i", 0.2571, 0.5818, 0.5377], ["C", "2i", 0.2781, 0.9176, 0.5656], ["C", "2i", 0.2801, 0.1799, 0.9535], ["C", "2i", 0.2945, 0.7996, 0.6638], ["C", "2i", 0.2893, 0.629, 0.6485], ["C", "2i", 0.307, 0.8654, 0.7815], ["H", "2i", 0.0316, 0.3361, 0.2784], ["H", "2i", 0.0731, 0.8148, -0.0118], ["H", "2i", 0.0937, 1.0476, 0.3258], ["H", "2i", 0.1361, 0.3705, 0.5808], ["H", "2i", 0.168, 0.9525, 0.8141], ["H", "2i", 0.2862, 0.1085, 0.3662], ["H", "2i", 0.2143, 0.6684, 0.3578], ["H", "2i", 0.2136, 0.3947, 0.4294], ["H", "2i", 0.2862, 0.0483, 0.577], ["H", "2i", 0.3416, 0.367, 0.2045], ["H", "2i", 0.3668, 0.6104, 0.0603], ["H", "2i", 0.4053, 0.9431, 0.7733], ["H", "2i", 0.3268, 0.9301, 0.2725], ["H", "2i", 0.3803, 0.3023, 0.5338], ["H", "2i", 0.3685, 0.969, 0.0479], ["H", "2i", 0.3495, 0.7598, 0.8483], ["O", "2i", 0.2453, 0.0575, 0.029], ["O", "2i", 0.4429, 0.1852, 0.9227], ["S", "2i", 0.3486, 0.4628, 0.763]], "relaxed_in": "r²SCAN+rVV10", "starting_structure": "a measured one from the Crystallography Open Database"}, "ground_state": {"method": "r²SCAN+rVV10", "program": "dft", "energy_above_hull_meV_per_atom": 130, "magnetic_order": "none"}, "notes_on_the_results": {"notes": ["Holes, whose edge lies at a point near k = (0.13, 0.34, 0.4): 11.4 mₑ at 11° from [10−1], 19.6 at 20° from a and 62 at 8° from the normal to the ac plane, with a harmonic mean of 19.4. Their density-of-states mass, with all bands and valleys, is 12.1 mₑ. At the edge's own wavevector, the next band lies 0.14 eV lower. Among the states within 0.1 eV of the edge, that vertical distance falls to about 0.01 eV.", "The remaining notes are on the crystal's structure and ground state.", "Its volume ends 7% smaller than in the measured structure from which it began. The calculation leaves out thermal and zero-point expansion."], "on_the_method": {"known_error": "We have no test on crystals of molecules or on bands as narrow as its electrons' and holes', whose masses depend strongly on the functional, and whose real carriers often hop as small polarons."}}, "run_times": {"this_property": ["r²SCAN+rVV10 single point with band energies, 6 runs (70 atoms, 18 k-points): from 8 s (bands at 1 k-point) to 64 s (bands at 320 k-points) on 16 vCPUs, summing to 2.9 min.", "BoltzTraP2, band interpolation and Boltzmann transport (70 atoms, 5 bands, 325 irreducible k-points): 4 s on 4 vCPUs (Intel Xeon).", "Together these used 46 vCPU-minutes."]}}